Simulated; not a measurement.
{"formula": "Cr2FeIr8", "space_group": "C2/m", "property": "Mössbauer parameters", "of": {"nucleus": "193Ir"}, "method": {"name": "r²SCAN", "program": "dft", "known_error": "These runs use the DFT code's usual PAW data, as the ground state did."}, "notes": ["The hyperfine field rests on the calculated magnetic order, leaves out its orbital and dipolar parts, which can be as large, and isn't given as a value. It has hardly been tested at this nucleus, and may be several times off.", "Spin–orbit coupling is left out, which can move the gradients at and beside Ir. In our tests it moved some heavy elements' by next to nothing, and Bi's in Bi₂Se₃ by over half.", "The gradients are those of the magnetic state, whose order, uneven filling of the orbitals or slight distortion can give a site a gradient or an asymmetry that the structure's symmetry forbids.", "Where the asymmetry is near 1, the signs and Vzz's axis say little.", "The remaining notes are on the crystal's structure and ground state.", "r²SCAN puts the magnetic metals Cr, Fe and Co too low in energy beside many of their compounds, so one that has been made can seem unstable, most of all where that element is among its competing phases.", "r²SCAN can give a metal moments that are too large, or that the real one lacks, and can choose the wrong order."], "structure": {"cell": {"a": 13.693, "b": 3.815, "c": 6.02, "beta": 105.36}, "sites": [["Cr", "4i", 0.27, 0, 0.3584], ["Fe", "2a", 0, 0, 0], ["Ir", "4i", 0.0944, 0, 0.4542], ["Ir", "4i", 0.1814, 0, 0.9073], ["Ir", "4i", 0.3619, 0, 0.8145], ["Ir", "4i", 0.4543, 0, 0.273]], "relaxed_in": "r²SCAN", "starting_structure": "a calculated one from the Alexandria database"}, "values": {"sites": {"Ir1": {"isomer_shift_mm_per_s": 0.55, "quadrupole_splitting_mm_per_s": 0.74, "Vzz_1e21_V_per_m2": 4.62, "asymmetry": 0.46, "Vzz_axis": "at 49° to its shortest bond (to Cr)", "contact_hyperfine_field_T": null}, "Ir2": {"isomer_shift_mm_per_s": 0.58, "quadrupole_splitting_mm_per_s": 0.81, "Vzz_1e21_V_per_m2": 5.18, "asymmetry": 0.31, "Vzz_axis": "at 51° to its shortest bond (to Cr)", "contact_hyperfine_field_T": null}, "Ir3": {"isomer_shift_mm_per_s": 0.62, "quadrupole_splitting_mm_per_s": 0.94, "Vzz_1e21_V_per_m2": 5.4, "asymmetry": 0.92, "Vzz_axis": "at 47° to its shortest bond (to Cr)", "contact_hyperfine_field_T": null}, "Ir4": {"isomer_shift_mm_per_s": 0.37, "quadrupole_splitting_mm_per_s": -0.46, "Vzz_1e21_V_per_m2": -2.63, "asymmetry": 0.91, "Vzz_axis": "at 46° to its shortest bond (to Ir)", "contact_hyperfine_field_T": null}}, "mean_isomer_shift_mm_per_s": 0.53}, "ground_state": {"method": "r²SCAN", "program": "dft", "energy_above_hull_meV_per_atom": 64, "magnetic_order": "antiferromagnetic"}, "notes_on_the_results": {"notes": ["The parameters are for atoms at rest. Velocities are for the γ ray of 73 keV. The splitting has the sign of eQVzz, for the ground level's tabulated quadrupole moment Q of +751 mb (Stone, IAEA, INDC(NDS)-0833, 2021). A site's number counts its element's sites in the structure's order.", "At Ir1 the calculation gives a contact hyperfine field of size 16.6 T.", "At Ir2 the calculation gives a contact hyperfine field of size 5.4 T.", "At Ir3 the calculation gives a contact hyperfine field of size 14.8 T.", "At Ir4 the calculation gives a contact hyperfine field of size 18.5 T.", "By Löwdin's projections in the DFT code, Ir1's d orbitals hold 7.91 electrons, and dxy + dx²−y² − (dxz + dyz)/2 − dz² is −0.04, with z along the axis of Vzz; Ir2's d orbitals hold 7.90 electrons, and dxy + dx²−y² − (dxz + dyz)/2 − dz² is −0.02, with z along the axis of Vzz; Ir3's d orbitals hold 7.91 electrons, and dxy + dx²−y² − (dxz + dyz)/2 − dz² is −0.04, with z along the axis of Vzz. These counts move charge from anions to cations, so they compare only between sites with like neighbours, and to about 0.03 electron. A positive imbalance makes Vzz more positive, but uneven p orbitals, which aren't counted, often outweigh it.", "The isomer shift is against Ir metal, from the density at the nucleus by a straight line that is fitted to the measured shifts of 7 sites. So few sites make the known error itself unsure, and five of them are complex ions, which we calculated in salts of our own choice."]}, "run_times": {"this_property": ["r²SCAN single point with electric field gradients (22 atoms, 648 k-points, spin-polarised): 5.0 min on 16 vCPUs (Intel Xeon).", "r²SCAN single point with electric field gradients on a coarser k-mesh as a check (22 atoms, 294 k-points, spin-polarised): 60 s on 16 vCPUs (Intel Xeon).", "r²SCAN single point (22 atoms, 294 k-points, spin-polarised): 6.4 min on 16 vCPUs (Intel Xeon).", "Together these used 3.3 vCPU-hours."]}}